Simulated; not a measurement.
{"material": "amorphous Ge₃₀Nb₂₆Ta₂₄Hf₂₀ oxide", "nominal_atomic_percent": {"Ge": 9.23, "Hf": 6.15, "Nb": 8.0, "O": 69.23, "Ta": 7.38}, "how_its_cells_were_made": "The learned potential PET-MAD-S 1.6 cooled 6 melts of about 101 atoms (starting temperature 3300 to 3700 K) at 73 to 81 K/ps, with its pressure corrected to DFT's, to 45% of their starting temperature, and then to 300 K in a few ps. VASP, in r²SCAN+rVV10 without spin, then relaxed each glass's atoms and volume at 0 K. Springs kept the hot anions from pairing. So fast a quench leaves more disorder than a real glass has, and the composition may really crystallise or unmix.", "cell": "Number 3 of 6. One cell's values scatter about the glass's.", "atoms_in_the_cell": {"Ge": 10, "Hf": 7, "Nb": 7, "O": 69, "Ta": 7}, "structure": {"method": "A learned potential's quench, last relaxed in r²SCAN+rVV10 by our DFT code.", "cubic_cell_side_angstrom": 11.059, "positions_angstrom": {"Ge": [[10.1, 9.37, 8.76], [5.68, 4.42, 0.59], [4.85, 6.12, 3.31], [3.69, 3.48, 5.11], [0.92, 7.72, 6.36], [1.17, 2.71, 8.83], [10.96, 9.62, 0.39], [6.8, 9.26, 8.29], [8.94, 3.05, 4.08], [4.78, 9.69, 5.94]], "Hf": [[8.98, 10.65, 3.41], [7.09, 1.59, 1.61], [5.81, 6.96, 6.38], [7.77, 7.0, 2.92], [9.79, 1.18, 6.84], [5.37, 4.28, 8.46], [7.86, 9.8, 0.59]], "Nb": [[1.92, 10.76, 7.41], [10.86, 1.62, 1.34], [8.21, 4.68, 6.64], [5.32, 7.63, 10.26], [2.43, 4.83, 11.02], [9.18, 3.93, 9.4], [6.77, 1.31, 9.06]], "O": [[10.82, 10.76, 7.99], [3.36, 4.86, 9.31], [5.03, 8.83, 0.77], [5.82, 2.4, 7.91], [6.29, 4.94, 6.54], [3.76, 10.8, 6.8], [6.99, 3.56, 1.41], [1.69, 3.16, 10.46], [5.78, 5.79, 10.39], [4.15, 5.0, 4.39], [10.36, 3.07, 0.18], [10.65, 7.78, 5.1], [1.98, 3.27, 4.79], [1.3, 6.19, 10.24], [3.6, 7.3, 2.95], [6.23, 7.55, 8.35], [3.4, 7.04, 0.15], [5.3, 10.45, 4.44], [5.15, 1.35, 2.03], [9.82, 9.41, 1.73], [1.81, 7.19, 8.03], [0.05, 8.47, 10.0], [9.08, 0.88, 1.4], [9.24, 10.54, 5.53], [5.52, 3.27, 10.25], [4.38, 6.08, 7.53], [5.89, 10.72, 8.56], [9.39, 5.3, 10.72], [4.19, 8.08, 5.81], [2.14, 1.38, 8.38], [1.73, 6.2, 5.86], [8.52, 9.15, 7.86], [8.36, 4.6, 4.61], [8.04, 6.91, 6.2], [2.51, 0.62, 4.24], [3.96, 8.27, 9.22], [9.42, 6.05, 2.39], [10.27, 2.41, 5.08], [10.77, 0.57, 3.23], [5.98, 5.81, 2.02], [7.51, 7.96, 1.34], [0.76, 0.91, 6.14], [7.27, 10.56, 2.37], [3.93, 4.46, 1.08], [8.43, 2.86, 6.62], [1.23, 2.28, 2.39], [1.64, 8.8, 0.69], [0.56, 0.21, 0.36], [1.29, 4.15, 7.86], [9.42, 10.06, 10.31], [8.43, 8.62, 4.02], [7.97, 1.64, 3.66], [6.86, 0.5, 10.96], [10.49, 2.45, 8.55], [8.13, 2.54, 9.94], [6.44, 9.19, 6.46], [1.0, 5.04, 1.4], [7.48, 4.6, 8.62], [4.63, 2.18, 4.54], [9.83, 3.34, 2.57], [3.39, 10.23, 2.39], [1.98, 9.69, 8.92], [1.61, 9.3, 6.18], [6.12, 6.92, 4.27], [10.51, 8.12, 7.42], [3.72, 3.81, 6.82], [8.23, 0.74, 8.08], [6.88, 8.9, 10.11], [9.71, 4.95, 7.77]], "Ta": [[2.59, 5.41, 7.37], [1.0, 1.71, 4.31], [3.38, 8.57, 1.61], [9.09, 8.49, 5.9], [4.27, 0.59, 3.47], [10.24, 4.79, 1.32], [2.08, 7.89, 9.82]]}}, "density": {"method": "The volume that VASP's r²SCAN+rVV10 gave after the learned potential's quench.", "known_error": "It was 4% from the measured density (root mean square) in 45 oxide glasses and dense films.", "g_per_cm3": 6.13}, "thermal_conductivity": {"method": "Calculated by the harmonic theory of Allen and Feldman, in r²SCAN+rVV10 without spin, by our plane-wave PAW DFT code. That relaxed the cell's atoms again at its volume, to 0.003 eV/Å, and found its force constants by perturbation theory, at 500 eV and Γ. They were interpolated to 4×4×4 wavevectors, with the long-ranged forces of the Born charges. A mode's diffusivity sums its couplings to the others by the heat flux, and we gave that sum's delta function a Gaussian's standard deviation of 1.2 meV, which is four spacings of the lower half of the modes. The modes have Bose–Einstein statistics, and the structure is frozen at every temperature. Anharmonicity, the long free paths of sound waves, any electrons' heat and a film's interfaces are left out.", "known_error": "It usually reads low, and it failed its check on films. For about 55 bulk oxide glasses at room temperature, it gave a median 0.8 of the measured value, and 0.65 to 1.1 for eight in ten. About a quarter of those were measured as diffusivities, which we multiplied by our own heat capacities. For 19 oxide and nitride films the median was 0.8 too, but that range was 0.5 to 1.6, and it predicted the changes between one laboratory's films no better than assuming none. In–Zn and In–Ga–Zn oxides read 0.45 to 0.75, and no oxide of Hf or Zr could be checked. Other temperatures are nearly unchecked, and the cold values can be much lower still, as Si₃N₄'s was at 100 K.", "at_300_k_w_per_m_k": 0.655, "along_x_y_and_z_at_300_k_w_per_m_k": [0.627, 0.687, 0.651], "by_temperature_w_per_m_k": {"100 K": 0.326, "150 K": 0.445, "200 K": 0.535, "250 K": 0.603, "300 K": 0.655, "400 K": 0.723, "500 K": 0.764, "600 K": 0.789}}, "dielectric_response": {"method": "Perturbation theory in r²SCAN+rVV10 by our DFT code, on a shifted 2×2×2 mesh, with the ions' part from the harmonic modes at Γ. One soft mode can dominate that part in a cell.", "known_error": "These weren't themselves checked against measurements. In 356 oxide cells both constants were a median 2% above those of a method in VASP, whose static constant erred by about 25% against measured oxides. That one was 1.6 to 1.8 times too high for five of nine films with much La or Zr, and only 0.4 to 0.6 of the four highest measured constants, those of Nb₂O₅, SrTa₂O₆, LaLuO₃ and a bismuth borate.", "electronic_dielectric_constant": 3.95, "static_dielectric_constant": 14.0, "mean_born_charges_e": {"Ge": 3.85, "Hf": 5.1, "Nb": 5.62, "O": -2.23, "Ta": 5.77}}, "run_times": ["r²SCAN+rVV10 relaxation, perturbation theory with a field and Allen–Feldman sums in our DFT code (100 atoms): 677 s on 16 vCPUs (AMD EPYC)."]}